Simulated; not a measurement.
{"formula": "Zn3Mn3O8", "space_group": "C2/m", "property": "quasiparticle band gap", "method": {"name": "G₀W₀ from HSE06, without phonons or spin–orbit coupling, but for the values that name the coupling", "program": "VASP 6.6.1", "known_error": "In our tests on 15 magnetic insulators of 3d metals, G₀W₀ from HSE06 was within 0.45 eV of the measured gap, mostly an optical one, in five of divalent manganese, and 0.8 to 1.8 eV too wide in the others, but in one more, which r²SCAN leaves nearly without a gap, it was 1.1 eV too narrow."}, "notes": ["The d orbitals of Mn are filled as in the ground state, but neither HSE06 nor G₀W₀ has a U.", "The least direct gap is taken within one spin.", "HSE06 can hold up moments and open a false gap in a compound that is really a metal, as many with one d electron or a mixed valence are.", "VASP gives the quasiparticle levels, in the ground state's magnetic order, and our own scripts extrapolate them in k-points and basis and interpolate them between k-points.", "Coordinates of k are in the reciprocal axes of the conventional cell.", "The remaining notes are on the crystal's structure and ground state.", "r²SCAN+U can choose the wrong magnetic order, or give one to a crystal that really has none."], "caution": "Some of these results are doubtful; see the notes after them.", "values": {"band_gap_eV": 2.07, "gap_type": "indirect", "valence_top_at": "Γ", "conduction_bottom_at": "zone-boundary point k = (0.5, 0.5, −0.5)", "least_direct_gap_eV": 2.47, "least_direct_gap_at": "zone-boundary point k = (0.5, 0.5, −0.5)", "numerical_error_eV": 0.13, "band_gap_with_spin_orbit_eV": 2.07, "band_gap_in_HSE06_eV": 1.44, "distance_between_the_two_spins'_valence_tops_eV": 1.7, "distance_between_the_two_spins'_conduction_bottoms_eV": 0.93, "quasiparticle_weight_at_valence_top": 0.75, "quasiparticle_weight_at_conduction_bottom": 0.75}, "structure": {"cell": {"a": 10.11, "b": 5.973, "c": 6.009, "beta": 125.43}, "sites": [["Zn", "2a", 0, 0, 0], ["Zn", "4i", 0.3747, 0, 0.6008], ["Mn", "2c", 0, 0, 0.5], ["Mn", "4e", 0.25, 0.25, 0], ["O", "4i", 0.2311, 0, 0.718], ["O", "4i", 0.2462, 0, 0.1993], ["O", "8j", 0.0135, 0.2259, 0.7434]], "relaxed_in": "r²SCAN+U (U = 1.7 eV on Mn)", "starting_structure": "a guess, made by putting other elements into another crystal's structure, and relaxing or resizing it with learned potentials"}, "ground_state": {"method": "r²SCAN+U", "program": "our DFT code", "energy_above_hull_meV_per_atom": 15, "band_gap_eV": 0.25, "magnetic_order": "ferromagnetic"}, "notes_on_the_results": {"notes": ["Both edges belong to the majority spin.", "The valence top of the majority spin lies 1.70 eV above the other spin's, and the conduction bottom of the majority spin lies 0.93 eV below the other spin's. The two bottoms lie 1.24 eV apart in r²SCAN+U and 1.15 eV apart in HSE06.", "By their charge within the atoms' spheres, the states at the top are 52% O p and 36% Mn d, and those at the bottom 57% Mn d and 14% O p. Those at the other spin's bottom are 70% Mn d. In these runs HSE06's own gap is 1.44 eV. The electrons' permittivity ε∞, in the RPA on HSE06's orbitals, is 4.3 on the finest mesh. The quasiparticles' weights Z are 0.75 at the top and 0.75 at the bottom.", "Convergence: meshes of 4 and 8 k-points, with the screening and the empty bands cut off at 100 eV, put the two edge states 1.91 eV apart. Extrapolating the mesh changes that by +0.01 eV, and extrapolating the basis by +0.14 eV. These steps are numerical, and only their sum is G₀W₀'s gap. The basis's effect was found by G₀W₀ from r²SCAN+U on a coarse mesh, with cutoffs of up to 370 eV, and carried to these states by a fit on their orbitals. The gap's numerical error is about ±0.13 eV, mostly from the basis. The error of the conduction bottoms' distance is about ±0.13 eV.", "With spin–orbit coupling and the spins along c, the gap is 2.07 eV and the two spins' conduction bottoms lie 0.93 eV apart. The shifts are those of like states in PBEsol+U, at the edges' k-points and others near them in energy. They are found in a fixed potential, so any reordering of the d orbitals is left out. Self-consistent r²SCAN+U was tried first, but didn't finish, or didn't reach this state or find its like levels.", "The remaining notes are on the crystal's structure and ground state.", "The gap depends on the magnetic order: on the k-points of the final runs in r²SCAN+U, an order with opposed spins at +1.9 meV per Mn has a gap about 0.4 eV wider than the given order's."]}, "run_times": {"this_property": ["VASP, G₀W₀@HSE06 quasiparticle energies with ground states in r²SCAN+U and HSE06, 2 runs (14 atoms, 416 bands, 100 eV screening cutoff, spin-polarised): 12 min (4 k-points) and 54 min (2×2×2 k-mesh) on 16 vCPUs (Intel Xeon).", "VASP, G₀W₀@r²SCAN+U quasiparticle energies with their ground state (14 atoms, 4 k-points, 416 bands, 100 eV screening cutoff, spin-polarised): 4.8 min on 16 vCPUs (Intel Xeon).", "VASP, G₀W₀@r²SCAN+U quasiparticle energies with their ground state, 2 runs (14 atoms, 4 k-points, spin-polarised): 26 min (1,472 bands, 260 eV screening cutoff) and 95 min (2,464 bands, 370 eV screening cutoff) on 32 vCPUs (AMD EPYC).", "VASP, r²SCAN+U band energies with and without spin–orbit coupling, including their ground state, with its SCF unconverged (14 atoms, 4 k-points, spin-polarised): 15 min on 16 vCPUs (AMD EPYC).", "VASP, PBEsol+U band energies with and without spin–orbit coupling, including ground states in r²SCAN+U and PBEsol+U (14 atoms, 4 k-points, spin-polarised): 4.2 min on 16 vCPUs (AMD EPYC).", "Together these used 89 vCPU-hours."]}}